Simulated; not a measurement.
{"material": "amorphous Ge₂₈In₁₈Se₅₄", "nominal_atomic_percent": {"Ge": 28.0, "In": 18.0, "Se": 54.0}, "how_its_cells_were_made": "A learned potential (a NEP) cooled 6 melts of about 100 atoms (starting temperature 1200 K) at 0.7 to 2.1 K/ps, under 0.3 GPa, and another, PET-MAD, annealed them. VASP, in r²SCAN+rVV10 without spin, then relaxed each glass's atoms and volume at 0 K. The melts were cooled under a load, which was chosen to bring six trial glasses near their measured densities. So fast a quench leaves more disorder than a real glass has, and the composition may really crystallise or unmix.", "remarks": ["Some of these results are doubtful; see the notes after them."], "cell": "Number 3 of 5. One cell's values scatter about the glass's.", "atoms_in_the_cell": {"Ge": 28, "In": 18, "Se": 54}, "structure": {"method": "A learned potential's quench, last relaxed in r²SCAN+rVV10 by our DFT code.", "cubic_cell_side_angstrom": 13.869, "positions_angstrom": {"Ge": [[1.08, 10.49, 9.02], [7.97, 12.37, 12.69], [10.43, 13.67, 1.55], [0.12, 9.56, 11.38], [12.2, 2.49, 13.76], [2.68, 11.77, 7.1], [4.3, 11.53, 0.09], [10.93, 4.96, 6.6], [5.93, 3.07, 12.1], [12.53, 12.93, 10.78], [4.97, 4.66, 0.04], [7.55, 3.39, 7.91], [6.45, 4.92, 2.07], [13.32, 7.84, 3.3], [7.49, 6.34, 8.72], [9.66, 4.18, 11.24], [6.93, 8.94, 8.32], [4.88, 4.97, 4.04], [12.12, 10.8, 2.79], [3.82, 10.43, 11.77], [3.6, 2.85, 4.47], [3.65, 6.74, 6.74], [6.35, 11.02, 6.65], [6.09, 10.01, 10.61], [4.77, 1.55, 2.66], [2.33, 7.96, 4.95], [10.74, 9.35, 12.55], [11.3, 5.4, 4.12]], "In": [[3.45, 11.76, 3.56], [2.76, 3.53, 9.84], [9.37, 13.82, 9.41], [2.65, 1.76, 0.87], [12.95, 2.27, 8.2], [1.5, 5.28, 2.26], [6.97, 11.83, 2.52], [0.59, 6.27, 8.5], [13.71, 12.77, 13.31], [4.39, 13.73, 10.12], [7.92, 6.94, 13.04], [3.81, 6.7, 10.88], [8.28, 2.85, 4.42], [11.07, 5.5, 0.68], [2.48, 1.29, 6.34], [9.63, 10.89, 6.09], [11.34, 0.07, 5.55], [11.12, 8.17, 8.8]], "Se": [[7.32, 9.88, 12.7], [13.56, 6.87, 1.11], [13.15, 1.87, 5.68], [5.2, 4.49, 10.09], [12.08, 4.41, 12.3], [10.32, 0.98, 13.38], [0.47, 6.21, 4.72], [2.37, 4.74, 7.29], [13.0, 10.16, 13.58], [10.35, 11.92, 10.97], [7.56, 1.74, 9.81], [8.88, 5.29, 3.86], [12.26, 4.78, 8.69], [9.08, 13.4, 6.85], [7.64, 10.08, 4.62], [5.91, 13.26, 0.17], [2.28, 8.68, 12.4], [6.9, 2.45, 2.01], [5.79, 6.03, 5.99], [9.47, 6.81, 7.16], [9.49, 0.49, 3.64], [12.04, 11.41, 5.31], [13.25, 12.24, 8.59], [3.59, 6.81, 3.06], [12.3, 7.75, 11.2], [9.09, 6.71, 10.68], [11.13, 7.91, 4.12], [12.01, 3.45, 2.05], [11.62, 1.29, 10.19], [5.26, 7.03, 13.15], [9.83, 2.85, 6.87], [13.49, 8.49, 7.6], [2.57, 4.4, 13.81], [3.81, 8.15, 8.69], [2.4, 12.14, 10.89], [5.47, 13.47, 3.97], [1.5, 2.79, 3.17], [4.14, 10.23, 5.76], [3.77, 1.72, 11.85], [4.42, 13.58, 7.5], [4.91, 10.11, 1.94], [6.4, 2.19, 6.06], [2.3, 12.61, 0.98], [1.58, 12.87, 5.12], [0.58, 9.92, 3.17], [9.9, 7.86, 0.68], [8.62, 4.41, 13.53], [1.4, 5.52, 10.91], [1.49, 1.46, 8.87], [12.73, 13.21, 2.05], [9.26, 10.04, 8.54], [9.32, 11.57, 1.22], [6.61, 12.35, 10.29], [0.45, 1.52, 13.05]]}}, "density": {"method": "The volume that VASP's r²SCAN+rVV10 gave after the learned potential's quench.", "known_error": "It was about 4% under the measured density in 32 chalcogenide glasses and films.", "g_per_cm3": 5.21}, "thermal_conductivity": {"method": "Calculated by the harmonic theory of Allen and Feldman, in r²SCAN+rVV10 without spin, by our plane-wave PAW DFT code. That relaxed the cell's atoms again at its volume, to 0.003 eV/Å, and found its force constants by perturbation theory, at 300 eV and Γ. They were interpolated to 4×4×4 wavevectors, with the long-ranged forces of the Born charges. A mode's diffusivity sums its couplings to the others by the heat flux, and we gave that sum's delta function a Gaussian's standard deviation of 0.42 meV, which is four spacings of the lower half of the modes. The modes have Bose–Einstein statistics, and the structure is frozen at every temperature. Anharmonicity, the long free paths of sound waves, any electrons' heat and a film's interfaces are left out.", "known_error": "It usually reads low, and it failed its check on changes. For about 35 chalcogenide glasses and films at room temperature, it gave a median of about 0.75 of the measured value, and 0.6 to 1.15 for eight in ten. Most bulk selenides read about 0.7, as did Ge₂Sb₂Te₅, the best-measured film, while one laboratory's films and two Te-rich glasses mostly read high. It followed the changes among bulk Ge–Ga–Se glasses, but among like tellurides it did worse than assuming none. Other temperatures are unchecked, and many such glasses soften or crystallise below 600 K.", "at_300_k_w_per_m_k": 0.215, "along_x_y_and_z_at_300_k_w_per_m_k": [0.221, 0.202, 0.223], "by_temperature_w_per_m_k": {"100 K": 0.188, "150 K": 0.204, "200 K": 0.21, "250 K": 0.213, "300 K": 0.215, "400 K": 0.217, "500 K": 0.218, "600 K": 0.218}}, "dielectric_response": {"method": "Perturbation theory in r²SCAN+rVV10 by our DFT code, on one shifted k-point, with the ions' part from the harmonic modes at Γ. One soft mode can dominate that part in a cell.", "known_error": "These weren't checked against measurements, and defect levels in a quenched cell's gap can inflate them. In 99 chalcogenide cells the electronic constant was a median 6% above that of a method in VASP, and the static one 9%. In this cell, the program warned that the k-points may be too few for this response.", "electronic_dielectric_constant": 11.3, "static_dielectric_constant": 22.6, "mean_born_charges_e": {"Ge": 2.05, "In": 3.28, "Se": -2.15}}, "notes_on_the_results": {"remarks": ["1 of the 6 melts showed Bragg peaks at first, and ended amorphous only when cooled again, faster.", "1 of the 6 melts ended with crystallites or stacked layers, and is left out."]}, "run_times": ["r²SCAN+rVV10 relaxation, perturbation theory with a field and Allen–Feldman sums in our DFT code (100 atoms): 1,032 s on 16 vCPUs (AMD EPYC)."]}